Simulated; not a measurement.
{"material": "amorphous SiO₂/largely crystalline HfO₂ with an oxide layer of 50% Hg and 50% Sc", "family": "dipole layers between amorphous silica and largely crystalline hafnia", "design": {"dopant": "Sc", "codopant": "Hg", "share": 50}, "added_cations_1e14_per_cm2": {"Hg": 3.63, "Sc": 3.63}, "method": "Learned potentials made this structure. NEP89 quenched the two films, and PET-MAD relaxed them, and then, with every mass set to 25 u, melted the middle of the stack at 5000 K, held it at 3200 K for 4.5 ps, cooled it to 1400 K in 9 ps and then to 100 K, and relaxed it. r²SCAN at 500 eV (PAW, Γ point, dipole correction) then relaxed it for up to 12 steps, towards 0.12 eV/Å. Atoms tagged 0 stayed where the potentials put them, and those tagged 2 moved as one body. The undoped stacks' and crystalline oxides' values were calculated beforehand in the DFT code, with the same PAW files. A threshold shift is the vacuum step of a blank, which is the same stack with a layer of HfO₂, less this stack's.", "check_against_measurements": "This method missed its check: for six elements, differences between mean shifts were 0.32 V off, where 0.25 was allowed and predicting no change gives 0.44. That supports a large change's direction, and not its size. The other quantities are unchecked. No measured shift was compared for Hg. Measured with Sc alone, in other stacks: −0.05 V for a whole film of its oxide, with fixed charge taken out (Adachi et al., ECS Transactions 11(4), 157, 2007).", "limits": "There is no silicon channel, gate metal or fixed charge, and the layer was put at the interface by hand. The potentials have no explicit long-range electrostatics. PET-MAD's energies favour large dipoles more than r²SCAN's do, so it probably exaggerates differences between layers. The slab's free faces can set its gap. The melt's height is fixed by an assumed volume for each oxide, which the added thickness mostly repeats.", "note": "This is one small glass. Its step scatters from glass to glass by 0.6 to 1.2 V, depending on the layer, so only the mean of many is a prediction. A state's shares are as the DFT code divides it among the atoms, and another division would give other shares.", "zero_of_the_shifts": "The blank only adds HfO₂ to HfO₂, which should shift nothing, yet its vacuum step lies 0.26 ± 0.05 V from that of the stack with no layer, for an unknown cause. So the zero of these shifts is unsure by about that much, and those from the blank were mostly more negative than the measured ones.", "r2SCAN": {"vacuum_step_hafnia_less_silica_eV": 0.441, "slab_gap_eV": 1.67, "highest_filled_state_shares": {"Si": 0.0, "O": 0.95, "Hf": 0.05, "Sc": 0.0, "Hg": 0.0}, "lowest_empty_state_shares": {"Si": 0.03, "O": 0.48, "Hf": 0.01, "Sc": 0.01, "Hg": 0.46}, "threshold_shift_V": -1.688, "largest_force_left_eV_per_angstrom": 1.207, "dopants": {"Hg": {"effective_coordination_number": 2.31, "oxygen_bond_angstrom": 2.08, "share_of_its_oxygens_on_Si": 0.75, "share_of_its_oxygens_on_Hf": 0.25}, "Sc": {"effective_coordination_number": 4.84, "oxygen_bond_angstrom": 2.075, "share_of_its_oxygens_on_Si": 0.59, "share_of_its_oxygens_on_Hf": 0.53}}, "Si_O_Si_bridges": 39, "oxygens_on_one_Si": 18, "O_O_bonds": 0}, "structure_from_the_learned_potentials": {"cell_angstrom": [10.5, 10.5, 29.0], "elements": "Si O O O O O O Si O Si O O Si O Si Si O O O O O O O Si O Si Si Si O Si O O Si O Si O O O Si Si O O O O O O Si Si O O O O O O Si Si O O O O O Si Si O O O O Si O Si O Si Hf O O Hf O O Hf Hf Hf O O Hf O O Hf O O O O O O Hf Hf O O Hf O O O O O O O O Hf O O Hf O O Hf Hf O O Hf O O O O O O Hf O Hf O O O Hf O O O Hf Hf Hf Hf O O O O O Hf Hf O Sc O Hg Hg O Sc O Sc Sc O Hg O O O O Hg O", "tags": "111010101010111010011001010101100011111010010110000111001101001101000001211112221112221121212212111211121112221221221211222121111212212121212222111111111111111111", "positions_angstrom": [[3.701, 0.941, 14.306], [3.259, 9.83, 10.96], [10.103, 4.56, 16.186], [4.388, 4.452, 6.222], [2.53, 7.446, 15.85], [7.135, 4.186, 6.155], [1.058, 0.849, 11.224], [8.097, 5.47, 6.53], [6.922, 2.625, 12.264], [2.338, 1.19, 5.966], [6.529, 1.561, 9.92], [5.652, 2.505, 7.599], [5.612, 7.616, 9.833], [6.794, 6.48, 10.109], [0.922, 3.988, 15.436], [0.326, 8.301, 8.591], [6.93, 6.535, 13.879], [5.387, 7.601, 8.2], [7.51, 8.94, 7.133], [4.04, 7.393, 10.339], [4.662, 5.122, 17.453], [2.685, 3.723, 7.934], [7.8, 0.941, 7.724], [0.153, 2.144, 10.777], [9.202, 10.196, 5.578], [7.562, 2.476, 10.824], [0.176, 9.542, 5.909], [10.46, 4.63, 12.606], [9.549, 5.746, 5.83], [2.688, 0.824, 11.245], [10.014, 8.032, 9.983], [5.148, 8.707, 5.938], [6.307, 1.23, 8.371], [0.181, 9.492, 7.523], [2.739, 8.366, 10.458], [5.359, 7.399, 15.886], [1.677, 7.809, 11.574], [6.146, 8.946, 10.576], [7.312, 5.183, 9.266], [5.132, 10.328, 6.194], [0.094, 5.814, 11.506], [1.743, 5.409, 5.994], [5.978, 4.854, 8.436], [0.447, 3.278, 11.893], [0.517, 6.892, 7.801], [3.165, 1.786, 9.955], [5.453, 6.524, 14.464], [0.481, 6.482, 6.227], [0.49, 7.967, 5.441], [2.345, 2.781, 5.509], [3.814, 0.568, 5.649], [9.071, 1.819, 10.729], [1.881, 8.576, 9.114], [9.05, 4.546, 13.31], [2.765, 4.144, 6.364], [6.256, 7.944, 6.869], [7.754, 3.974, 10.206], [4.46, 2.332, 17.717], [8.501, 5.274, 8.106], [3.257, 1.208, 12.716], [6.557, 0.323, 5.531], [7.849, 10.387, 6.462], [8.288, 0.115, 15.112], [1.033, 4.89, 13.916], [1.267, 0.123, 5.337], [0.792, 2.625, 9.359], [5.297, 0.058, 7.82], [2.272, 2.344, 8.68], [1.971, 1.234, 7.55], [5.749, 4.013, 7.045], [7.004, 6.656, 6.25], [0.06, 7.454, 11.458], [9.969, 2.212, 23.228], [4.704, 0.453, 19.601], [7.076, 3.965, 20.109], [0.802, 5.807, 19.559], [2.26, 5.868, 18.125], [3.571, 3.961, 23.655], [2.128, 7.46, 22.133], [4.719, 5.709, 23.221], [0.733, 1.034, 16.416], [7.223, 2.435, 18.172], [7.166, 7.456, 19.982], [9.967, 5.711, 23.236], [5.969, 5.71, 21.636], [6.011, 0.459, 23.602], [8.212, 0.596, 18.102], [9.605, 1.994, 17.432], [8.819, 7.463, 23.663], [7.083, 9.11, 17.884], [8.822, 0.468, 23.663], [2.111, 0.202, 19.979], [8.82, 3.96, 23.658], [4.717, 9.207, 23.226], [0.753, 9.214, 19.476], [0.718, 9.205, 21.651], [4.574, 2.221, 14.776], [8.696, 3.899, 17.534], [4.905, 5.03, 14.733], [0.762, 3.963, 23.601], [9.796, 4.684, 18.925], [4.439, 7.226, 13.379], [8.541, 1.244, 14.039], [3.246, 9.208, 21.839], [10.171, 7.449, 18.864], [4.759, 7.321, 19.158], [5.774, 9.143, 19.464], [8.498, 2.213, 21.839], [0.762, 0.462, 23.601], [7.384, 7.462, 22.129], [4.784, 10.153, 14.293], [3.57, 7.46, 23.654], [9.969, 9.211, 23.238], [5.952, 5.546, 19.466], [8.497, 9.214, 21.852], [3.243, 5.71, 21.838], [5.228, 3.566, 16.05], [0.725, 2.21, 21.646], [1.913, 4.082, 19.962], [7.372, 5.596, 17.976], [0.717, 5.714, 21.649], [3.249, 2.209, 21.844], [6.011, 3.966, 23.601], [2.941, 3.864, 18.255], [3.571, 0.458, 23.657], [5.783, 2.302, 19.551], [1.53, 9.844, 17.647], [4.57, 3.975, 19.672], [0.602, 2.466, 15.032], [7.385, 0.463, 22.135], [1.882, 7.556, 20.092], [8.496, 5.713, 21.848], [6.01, 7.456, 23.597], [3.806, 7.019, 17.347], [7.382, 3.963, 22.129], [3.156, 0.488, 18.27], [4.717, 2.21, 23.234], [7.147, 0.453, 19.904], [5.971, 2.216, 21.651], [7.546, 9.24, 14.577], [0.761, 7.462, 23.611], [5.972, 9.206, 21.644], [2.133, 3.959, 22.128], [2.134, 0.459, 22.13], [4.402, 9.342, 17.562], [8.527, 7.509, 14.246], [9.578, 10.108, 19.079], [0.568, 7.456, 16.167], [5.527, 9.438, 12.451], [9.636, 10.276, 15.977], [5.819, 9.429, 16.055], [9.053, 7.348, 16.19], [7.882, 3.072, 13.924], [8.317, 7.386, 18.183], [2.54, 0.584, 15.37], [2.713, 6.161, 13.646], [7.142, 0.545, 16.232], [9.743, 7.941, 12.729], [2.347, 4.143, 16.164], [7.174, 3.612, 15.763], [4.106, 4.304, 11.62], [1.906, 2.042, 17.819]]}, "structure_after_r2SCAN": {"cell_angstrom": [10.5, 10.5, 29.0], "elements": "Si O O O O O O Si O Si O O Si O Si Si O O O O O O O Si O Si Si Si O Si O O Si O Si O O O Si Si O O O O O O Si Si O O O O O O Si Si O O O O O Si Si O O O O Si O Si O Si Hf O O Hf O O Hf Hf Hf O O Hf O O Hf O O O O O O Hf Hf O O Hf O O O O O O O O Hf O O Hf O O Hf Hf O O Hf O O O O O O Hf O Hf O O O Hf O O O Hf Hf Hf Hf O O O O O Hf Hf O Sc O Hg Hg O Sc O Sc Sc O Hg O O O O Hg O", "tags": "111010101010111010011001010101100011111010010110000111001101001101000001211112221112221121212212111211121112221221221211222121111212212121212222111111111111111111", "positions_angstrom": [[3.704, 1.048, 14.162], [3.263, 9.815, 10.906], [9.779, 4.587, 15.665], [4.388, 4.452, 6.222], [2.476, 7.637, 15.52], [7.135, 4.186, 6.155], [1.061, 0.82, 11.151], [8.097, 5.47, 6.53], [7.241, 2.634, 12.307], [2.338, 1.19, 5.966], [6.522, 1.57, 9.935], [5.652, 2.505, 7.599], [5.617, 7.59, 9.821], [6.778, 6.427, 10.148], [0.686, 4.04, 15.076], [0.326, 8.301, 8.591], [6.741, 6.456, 13.484], [5.387, 7.601, 8.2], [7.51, 8.94, 7.133], [4.057, 7.366, 10.336], [4.522, 5.148, 16.981], [2.685, 3.723, 7.934], [7.8, 0.941, 7.724], [0.134, 2.062, 10.668], [9.202, 10.196, 5.578], [7.655, 2.417, 10.751], [0.176, 9.542, 5.909], [10.35, 4.706, 12.304], [9.549, 5.746, 5.83], [2.69, 0.813, 11.159], [9.97, 8.119, 9.954], [5.148, 8.707, 5.938], [6.307, 1.23, 8.371], [0.181, 9.492, 7.523], [2.759, 8.345, 10.411], [5.297, 7.417, 15.601], [1.669, 7.789, 11.503], [6.193, 8.93, 10.51], [7.315, 5.166, 9.256], [5.132, 10.328, 6.194], [0.084, 5.81, 11.161], [1.743, 5.409, 5.994], [5.978, 4.854, 8.436], [0.247, 3.237, 11.792], [0.517, 6.892, 7.801], [3.185, 1.799, 9.919], [5.304, 6.636, 14.174], [0.481, 6.482, 6.227], [0.49, 7.967, 5.441], [2.345, 2.781, 5.509], [3.814, 0.568, 5.649], [9.077, 1.651, 10.584], [1.894, 8.548, 9.076], [8.92, 4.707, 12.997], [2.765, 4.144, 6.364], [6.256, 7.944, 6.869], [7.794, 3.933, 10.174], [4.237, 2.37, 17.418], [8.501, 5.274, 8.106], [3.247, 1.285, 12.588], [6.557, 0.323, 5.531], [7.849, 10.387, 6.462], [8.301, -0.088, 14.738], [0.905, 4.952, 13.601], [1.267, 0.123, 5.337], [0.782, 2.628, 9.303], [5.297, 0.058, 7.82], [2.272, 2.344, 8.68], [1.971, 1.234, 7.55], [5.749, 4.013, 7.045], [7.004, 6.656, 6.25], [0.067, 7.448, 11.346], [9.956, 2.327, 22.816], [4.676, 0.498, 19.176], [7.105, 4.008, 19.575], [0.769, 5.982, 19.169], [2.162, 5.956, 17.683], [3.558, 4.076, 23.243], [2.116, 7.574, 21.721], [4.707, 5.824, 22.809], [0.575, 1.09, 16.196], [6.81, 2.626, 17.504], [7.114, 7.526, 19.574], [9.954, 5.826, 22.825], [5.956, 5.825, 21.224], [5.998, 0.574, 23.19], [8.114, 0.663, 17.691], [9.358, 2.151, 16.997], [8.807, 7.577, 23.252], [7.031, 9.195, 17.538], [8.81, 0.583, 23.251], [2.09, 0.307, 19.562], [8.808, 4.075, 23.246], [4.705, 9.322, 22.815], [0.686, 9.351, 19.121], [0.706, 9.32, 21.24], [4.7, 2.265, 14.568], [8.509, 4.075, 17.218], [4.827, 5.047, 14.403], [0.749, 4.078, 23.189], [9.722, 4.983, 18.388], [4.281, 7.32, 13.136], [8.753, 0.848, 13.532], [3.234, 9.323, 21.427], [10.101, 7.647, 18.531], [4.699, 7.367, 18.804], [5.694, 9.173, 19.099], [8.485, 2.328, 21.427], [0.75, 0.576, 23.19], [7.371, 7.576, 21.718], [4.726, 10.217, 14.128], [3.558, 7.574, 23.242], [9.957, 9.326, 22.827], [5.884, 5.62, 19.111], [8.484, 9.328, 21.44], [3.23, 5.825, 21.426], [5.371, 3.505, 15.963], [0.713, 2.325, 21.234], [1.83, 4.227, 19.534], [7.174, 5.684, 17.488], [0.704, 5.829, 21.238], [3.237, 2.323, 21.433], [5.999, 4.081, 23.19], [2.797, 3.929, 17.84], [3.559, 0.572, 23.246], [5.641, 2.371, 19.192], [1.437, 9.934, 17.254], [4.52, 4.091, 19.263], [0.261, 2.512, 14.663], [7.372, 0.578, 21.723], [1.879, 7.698, 19.629], [8.483, 5.828, 21.437], [5.998, 7.571, 23.186], [3.698, 7.122, 17.016], [7.369, 4.078, 21.718], [3.098, 0.56, 17.855], [4.705, 2.325, 22.822], [7.105, 0.693, 19.454], [5.959, 2.331, 21.239], [7.527, 9.017, 14.321], [0.748, 7.577, 23.199], [5.959, 9.321, 21.233], [2.12, 4.074, 21.717], [2.122, 0.574, 21.719], [4.322, 9.36, 17.206], [8.468, 7.181, 14.011], [9.559, 10.366, 18.677], [0.504, 7.709, 15.837], [5.511, 9.558, 12.312], [9.554, 10.224, 15.769], [5.808, 9.437, 15.761], [9.005, 7.339, 15.883], [8.633, 2.819, 13.999], [8.28, 7.434, 17.829], [2.507, 0.793, 15.207], [2.524, 6.299, 13.521], [7.139, 0.544, 15.741], [9.81, 7.805, 12.682], [2.062, 4.182, 15.838], [7.224, 3.688, 15.215], [5.924, 4.02, 12.918], [1.712, 2.123, 17.495]]}, "run_times": ["melt and quench of 2 cells with the learned potential PET-MAD, 64 runs (162 atoms): 2,800 to 8,957 s each on 4 vCPUs (AMD EPYC, Intel Xeon).", "r²SCAN relaxation, 122 runs (162 atoms): 133 to 1,452 s each on 16 vCPUs (AMD EPYC, Intel Xeon).", "HSE06 single point, 2 runs (162 atoms): 422 to 810 s each on 16 vCPUs (AMD EPYC, Intel Xeon)."]}